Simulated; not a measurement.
{"formula": "HfV2O6", "space_group": "C2/m", "property": "lattice thermal conductivity", "of": {"temperature_K": 300}, "method": {"name": "the phonons' Boltzmann equation with three-phonon, four-phonon and isotope scattering but none by spins, and wave-like tunnelling between branches, on forces from r²SCAN+U", "program": "The DFT code, phono3py 4.13 and FourPhonon 1.3, with our own scripts for the force constants", "known_error": "In our test of r²SCAN near 300 K on 44 crystals that are bonded in three dimensions, it lay typically 13% above single crystals' measured values and 50% above polycrystals', and one in ten was off by a factor of 2. None of those was a metal or a magnet, or held hydrogen."}, "notes": ["The crystal is taken as perfectly ordered, and any mixing of its elements on one kind of site, as in a solid solution, would usually lower the conductivity, and greatly if their masses differ widely.", "The conductivity is a mean over directions, for the perfect lattice as it is at 0 K, whether or not that survives to this temperature.", "The force constants were fitted to the forces in 78 randomly displaced supercells, with Born charges found by perturbation theory with PBEsol+U, on the crystal as relaxed in that, with a U of 2.4 eV on V.", "The forces are those of the antiferromagnetic state that was calculated, at 0 K. Heat that the spins carry is left out, and so is their scattering of phonons. That scattering would lower the lattice's part, above all where the spins are disordered. In our test at 300 K, MnF₂, MnO and MnTe, and NiO and Fe₂O₃ with a U, came out at 0.7 to 1.4 times their measured conductivities, but Cr₂O₃ at 3.4 times.", "The strongest bonds set the cubic forces' share, which says little of a loosely held atom.", "The carriers' medians are weighted by the heat that each mode carries, and that of the free path needn't be the product of the other two. These medians follow whichever modes still carry the heat, so more scattering can raise them.", "Branches are counted from the lowest at each wavevector.", "The phonons' mesh has 1,050 wavevectors, and a listed mode's share of the heat is that of all its equivalent wavevectors together. The modes nearest Γ also stand for the longer waves that the mesh misses, so their shares, and those of the lowest frequencies, depend on the mesh.", "Tunnelling between branches is in the conductivity, and is left out of the shares of the heat and of the medians.", "The grains' walls are taken to scatter every phonon. The values by axis within one grain have the bulk crystal's tunnelling.", "An element's sites are numbered in the order in which the structure lists them.", "The heat capacity and the diffusivity too are the vibrations' alone.", "Wavevectors q are in the reciprocal axes of the conventional cell.", "The values leave out spin–orbit coupling.", "The remaining notes are on the crystal's structure and ground state.", "r²SCAN+U can choose the wrong magnetic order, or give one to a crystal that really has none.", "A U can give moments to a compound with one d electron that really has none, as it does the metal SrVO₃, and VO₂, whose ions really pair."], "values": {"conductivity_W_per_m_K": 7.1, "conductivity_by_axis_W_per_m_K": {"a": 5.4, "b": 8.9, "c": 7.2}, "principal_conductivities_W_per_m_K": [4.8, 7.5, 8.9], "isotopically_pure_conductivity_W_per_m_K": 7.1, "conductivity_in_100_nm_grains_W_per_m_K": 4.7, "conductivity_by_axis_within_one_100_nm_grain_W_per_m_K": {"a": 3.7, "b": 6.1, "c": 4.5}, "frequency_below_which_heat_is_carried_in_100_nm_grains_cm-1": {"50%": 78, "90%": 399}, "percent_of_heat_by_the_lowest_three_branches_in_100_nm_grains": 65, "lattice_thermal_diffusivity_mm2_per_s": 3.2, "isochoric_heat_capacity_MJ_per_m3_K": 2.24, "heat_carriers": {"median_free_path_nm": 37, "median_speed_km_per_s": 3.0, "median_lifetime_ps": 10, "percent_of_heat_capacity_that_carries_half_the_heat": 1.1}, "frequency_below_which_heat_is_carried_cm-1": {"50%": 58, "90%": 317}, "percent_of_heat_by_frequency_cm-1": {"0 to 100": 74, "100 to 200": 10, "200 to 300": 5, "300 to 400": 4, "400 to 500": 1, "500 to 600": 1, "over 600": 4}, "percent_of_heat_by_branch": {"1": 24, "2": 36, "3": 18, "4": 2, "5": 3, "6": 1, "7 to 27": 17}, "modes_that_carry_the_most_heat": [{"branch": 2, "at": "q = (1/5, 0, 0)", "equivalent_wavevectors": 2, "frequency_cm-1": 19, "speed_km_per_s": 3.4, "lifetime_ps": 200, "percent_of_heat": 3.9}, {"branch": 2, "at": "q = (0, 1/15, 0)", "equivalent_wavevectors": 2, "frequency_cm-1": 28, "speed_km_per_s": 4.0, "lifetime_ps": 130, "percent_of_heat": 3.6}, {"branch": 2, "at": "q = (1/5, 1/15, 0)", "equivalent_wavevectors": 4, "frequency_cm-1": 34, "speed_km_per_s": 5.6, "lifetime_ps": 34, "percent_of_heat": 3.2}, {"branch": 2, "at": "q = (0, 0, 1/7)", "equivalent_wavevectors": 2, "frequency_cm-1": 27, "speed_km_per_s": 3.9, "lifetime_ps": 100, "percent_of_heat": 2.7}, {"branch": 1, "at": "q = (0, 1/15, 0)", "equivalent_wavevectors": 2, "frequency_cm-1": 16, "speed_km_per_s": 2.4, "lifetime_ps": 240, "percent_of_heat": 2.4}, {"branch": 3, "at": "q = (1/5, 0, 0)", "equivalent_wavevectors": 2, "frequency_cm-1": 29, "speed_km_per_s": 6.5, "lifetime_ps": 26, "percent_of_heat": 1.9}, {"branch": 2, "at": "q = (1/5, 0, −1/7)", "equivalent_wavevectors": 2, "frequency_cm-1": 22, "speed_km_per_s": 2.8, "lifetime_ps": 130, "percent_of_heat": 1.7}, {"branch": 3, "at": "q = (1/5, 1/15, 0)", "equivalent_wavevectors": 4, "frequency_cm-1": 46, "speed_km_per_s": 5.5, "lifetime_ps": 15, "percent_of_heat": 1.4}], "heat_capacity_weighted_anharmonic_linewidth_percent_of_frequency": 2.3, "cubic_forces_at_classical_thermal_displacements_percent_of_harmonic": 15, "four_phonon_percent_of_heat_carrying_phonons_scattering": 8, "tunnelling_percent_of_conductivity": 5}, "structure": {"cell": {"a": 10.33, "b": 3.385, "c": 7.069, "beta": 97.7}, "sites": [["Hf", "2a", 0, 0, 0], ["V", "4i", 0.2534, 0, 0.677], ["O", "4i", 0.1188, 0, 0.7857], ["O", "4i", 0.1926, 0, 0.4003], ["O", "4i", 0.397, 0, 0.8784]], "relaxed_in": "r²SCAN+U (U = 1 eV on V)", "starting_structure": "a calculated one from the Alexandria database"}, "ground_state": {"method": "r²SCAN+U", "program": "dft", "energy_above_hull_meV_per_atom": 57, "magnetic_order": "antiferromagnetic"}, "notes_on_the_results": {"notes": ["The direction of the lowest principal value lies 20° from the normal to b and c.", "The conductivity would be 9% higher without four-phonon scattering, and 1% lower in the relaxation-time approximation.", "Our own correction for the longest sound waves, which phono3py's mesh samples poorly, gives 13% of the conductivity.", "Tunnelling isn't calculated again for the mean values without four-phonon scattering, with one isotope of each element and in grains, but is held at 0.34 W/(m K).", "By the fitted force constants, the lowest optical mode at Γ is 100 cm⁻¹, moving the atoms mostly along b, with 50% of its kinetic energy on Hf, 30% on V and 20% on O; and the lowest mode of the waves that double the cell, at q = (0, 0, 1/2), is 47 cm⁻¹, moving the atoms mostly along a, with 53% of its kinetic energy on Hf, 26% on O (13% on O1 and 10% on O3) and 21% on V.", "A separate calculation of its harmonic spectrum, by frozen waves, found no imaginary mode at its own wavevectors."]}, "run_times": {"this_property": ["Drawing of randomly displaced supercells: 2 s on 4 vCPUs (Intel Xeon).", "r²SCAN+U single point, 37 runs (spin-polarised): from 76 s (54 atoms, 12 k-points) to 16 min (90 atoms, 2×2×2 k-mesh) on 4 vCPUs, summing to 2.1 h.", "r²SCAN+U single point, 36 runs (spin-polarised): from 31 s (54 atoms, 10 k-points) to 5.7 min (90 atoms, 10 k-points) on 16 vCPUs, summing to 48 min.", "r²SCAN+U single point, 9 runs (spin-polarised): from 5 s (72 atoms, 10 k-points) to 7 s (90 atoms, 18 k-points) on one H100 GPU, summing to 52 s.", "PBEsol+U single point, 5 runs (18 atoms, spin-polarised): from 5 s (24 k-points, light settings) to 39 s (150 k-points) on 4 vCPUs, summing to 89 s.", "PBEsol+U search for the lowest filling of the orbitals, 2 runs (18 atoms, 12 k-points, spin-polarised, light settings): 5 to 7 s each on 4 vCPUs (Intel Xeon).", "PBEsol+U relaxation (18 atoms, 40 k-points, spin-polarised, 7 steps): 18 s on 4 vCPUs (AMD EPYC 9R05).", "PBEsol+U single point with band energies, 4 runs (18 atoms, 150 k-points, spin-polarised): from 33 s (bands at 15 k-points) to 77 s (bands at 30 k-points) on 4 vCPUs, summing to 3.5 min.", "PBEsol+U DFPT permittivity and Born charges with their ground state (18 atoms, 108 k-points, 160-point k-mesh for the field's response in a reduced basis, spin-polarised): 4.0 min on 16 vCPUs (AMD EPYC).", "phono3py and FourPhonon, phonon Boltzmann transport with three-phonon scattering and randomly sampled four-phonon processes, after a fit of force constants to given forces (9 atoms, 1,050 three-phonon q-points): 4.6 min on 16 vCPUs (Intel Xeon).", "Together these used 24 vCPU-hours and 52 s of an H100."]}}